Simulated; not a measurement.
{"formula": "Cs2LiNiCl6", "space_group": "P-3m1", "property": "electric field gradients and quadrupole couplings", "method": {"name": "r²SCAN+U+rVV10 (U = 2.4 eV on Ni)", "program": "our DFT code", "known_error": "In our tests on 74 crystals, none a known magnet or with a U, 83 quadrupole couplings lay typically 10% from the measured ones, but small ones can be far off, and in four salts with nearly degenerate d orbitals Fe's Mössbauer splittings were mostly 1.6 to 3 times too large."}, "notes": ["The gradients are for atoms at rest. Vzz is the tensor's principal value of largest size. A coupling is the size of eQVzz/h, for the isotope's tabulated quadrupole moment Q (Stone, IAEA, INDC(NDS)-0833, 2021).", "The gradient at Ni is less sure than the known error says. In our repeats of gradients over 0.3 × 10²¹ V/m² that passed our other checks, our DFT code's and VASP's sizes differed by over a quarter at 17 of 48 sites of Ni and 12 of 44 of Ir, against 4% of all others.", "The gradients are those of the magnetic state, whose order, uneven filling of the orbitals or slight distortion can give a site a gradient or an asymmetry that the structure's symmetry forbids. Where it makes a site's atoms differ, the largest is given. An NQR line leaves out the hyperfine field of that order, which would split it.", "The remaining notes are on the crystal's structure and ground state.", "r²SCAN+U+rVV10 can choose the wrong magnetic order, or give one to a crystal that really has none."], "caution": "Some of these results are doubtful; see the notes after them.", "values": {"sites": {"Cs": {"Vzz_1e21_V_per_m2": 4.45, "asymmetry": 0.0, "isotope": "133Cs", "quadrupole_coupling_size_MHz": 0.369, "highest_NQR_line_MHz": 0.079}, "Li": {"Vzz_1e21_V_per_m2": 0.03}, "Ni": {"Vzz_1e21_V_per_m2": -0.04}, "Cl": {"Vzz_1e21_V_per_m2": 16.8, "asymmetry": 0.13, "Vzz_axis": "towards a neighbouring Ni", "isotope": "35Cl", "quadrupole_coupling_size_MHz": 33.2, "highest_NQR_line_MHz": 16.7}}}, "structure": {"cell": {"a": 7.034, "c": 5.975}, "sites": [["Cs", "2d", "1/3", "2/3", 0.2445], ["Li", "1a", 0, 0, 0], ["Ni", "1b", 0, 0, 0.5], ["Cl", "6i", 0.1565, 0.8435, 0.7291]], "relaxed_in": "r²SCAN+U+rVV10 (U = 2.4 eV on Ni)", "starting_structure": "a calculated one, made by putting other elements into a structure from the Materials Project or the Crystallography Open Database and relaxing it with the learned potential PET-OMat"}, "ground_state": {"method": "r²SCAN+U+rVV10", "program": "our DFT code", "energy_above_hull_meV_per_atom": 43, "magnetic_order": "ferromagnetic", "kind_of_order_is_decided_in_this_method": false}, "notes_on_the_results": {"notes": ["Among the atoms of Cl, Vzz lies along 3 different directions.", "By Löwdin's projections, Cl's p orbital along the axis of Vzz holds 1.66 electrons, and the two across it 1.90 each on average. These counts move charge from anions to cations, so they compare only between sites with like neighbours, and to about 0.03 electron. In our tests such counts followed large changes of a gradient, but not always those of about 10%.", "At Cs, Li and Ni, a coarser mesh of k-points may change the gradient by up to a quarter, or by 0.04 × 10²¹ V/m² where it is small.", "At Li the asymmetry comes out as 0.00, and 7Li's coupling and highest NQR line as 0.03 and 0.015 MHz. Only Vzz is given as a value, and it shows only that the gradient is near zero, since in a metal so small a one may be mostly the k-mesh's noise.", "At Ni the asymmetry comes out as 0.00, and 61Ni's coupling and highest NQR line as 0.138 and 0.069 MHz. Only Vzz is given as a value, and it shows only that the gradient is near zero, since in a metal so small a one may be mostly the k-mesh's noise.", "The remaining notes are on the crystal's structure and ground state.", "The magnetic order is undecided, since the lowest states are too close to rank with confidence.", "The electrons with a U may settle in several states, and this is the lowest that a search found in this cell.", "The crystal comes out as a metal with its U, which suits insulators: a U favours moments, and an order of charges or orbitals that would open a gap can be missed."]}, "run_times": {"this_property": ["Our DFT code, r²SCAN+U+rVV10 single point with electric field gradients, 2 runs (10 atoms, spin-polarised): 52 s (900 k-points) and 58 s (1,944 k-points) on 16 vCPUs (Intel Xeon).", "Our DFT code, r²SCAN+U+rVV10 single point (10 atoms, 480 k-points, spin-polarised): 27 s on 16 vCPUs (Intel Xeon).", "Together these used 37 vCPU-minutes."]}}